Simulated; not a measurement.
{"formula": "ScNi6Ge4", "space_group": "P-6m2", "property": "orbital make-up of the electronic states", "method": {"name": "r²SCAN, with Löwdin's projections of the states", "program": "our DFT code", "known_error": "In our tests on 61 crystals, our DFT code and VASP agreed within 0.05 eV on a centre and 1 point on a share nine times in ten, but another choice of orbitals often changes a share by 10 to 60% of itself, and typically moves a centre by 0.1 eV, or by 0.3 for an early metal's d and 0.7 for a metal's p."}, "notes": ["Our DFT code projects the states on free atoms' orbitals, made orthogonal by Löwdin's method, and our own script averages over energy, so counts and shares are approximate.", "A shell's centre is the mean energy of the middle 80% of its filled states, over all its element's atoms, and its marks are the means around their 10% and 90% points. Its count includes its share of the bonds, so a formally empty shell has one too.", "Energies are from the Fermi level, and states are counted down to −12 eV, or −17 for Sc 3d, Ge 4s and Ge 4p. A shell may have gaps between its marks, so its centre is a mean and needn't be a level. Weight in a distant band can pull a mark far out, and the centre too.", "Densities of states are of both spins, and are converged to about 5%, except beside narrow peaks and in dips. Those at the Fermi level are averaged over about 0.1 eV, so beside a steep edge they take in its tail.", "The rest of the states lies in shells that aren't named, such as most elements' outer s, or in no orbital, as between the atoms. Most metals' empty p shells aren't projected on, so their neighbours' counts and shares take in part of that weight.", "The d shell of Sc is wide enough to take in part of the neighbours' states, so its weight in the filled states and at the Fermi level can be too high."], "structure": {"cell": {"a": 6.747, "c": 3.64}, "sites": [["Sc", "1a", 0, 0, 0], ["Ni", "3j", 0.5365, 0.4635, 0], ["Ni", "3k", 0.2035, 0.7965, 0.5], ["Ge", "1c", "1/3", "2/3", 0], ["Ge", "3k", 0.8125, 0.1875, 0.5]], "relaxed_in": "r²SCAN", "starting_structure": "a calculated one from the Open Quantum Materials Database"}, "values": {"filled_shells": {"Sc 3d": {"electrons_per_atom": 1.9, "centre_eV": -2.48, "lower_mark_eV": -7.0, "upper_mark_eV": -0.3}, "Ni 3d": {"electrons_per_atom": 8.9, "centre_eV": -2.34, "lower_mark_eV": -4.1, "upper_mark_eV": -1.1}, "Ge 4s": {"electrons_per_atom": 1.5, "centre_eV": -9.77, "lower_mark_eV": -11.8, "upper_mark_eV": -5.0}, "Ge 4p": {"electrons_per_atom": 3.1, "centre_eV": -4.3, "lower_mark_eV": -7.1, "upper_mark_eV": -1.4}}, "states_at_the_fermi_level_per_eV_per_atom": 0.53, "mean_states_per_eV_per_atom_in_ranges_from_the_fermi_level": {"−1.5 to 0 eV": 0.67, "−0.3 to 0 eV": 0.38, "0 to 0.3 eV": 0.61, "0 to 1.5 eV": 0.41}, "shares_at_the_fermi_level_percent": {"Ni 3d": 55, "Ge 4p": 21, "Sc 3d": 17, "Ge 4s": 2, "the rest": 5}, "states_at_the_fermi_level_per_eV_per_atom_of_its_element": {"Sc 3d": 0.98, "Ni 3d": 0.54, "Ge 4s": 0.03, "Ge 4p": 0.31}}, "ground_state": {"method": "r²SCAN", "program": "our DFT code", "energy_above_hull_meV_per_atom": 0, "magnetic_order": "none"}, "notes_on_the_results": {"notes": ["Within 1.5 eV of the Fermi level the density of states, per eV and atom and averaged over about 0.1 eV, is highest (1.51) at the lower end of that range. Within 1.5 eV of the Fermi level it is lowest (0.27) at +0.80 eV."]}, "run_times": {"this_property": ["Our DFT code, r²SCAN single point with density of states (11 atoms, 360 k-points, 2,178-point k-mesh for the density of states): 36 s on 16 vCPUs (AMD EPYC)."]}}